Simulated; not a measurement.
{"material": "amorphous In₄₈Sn₃₄Si₁₈ oxide", "family": "amorphous oxide semiconductors", "design": {"base": "In", "second": "Sn", "second_percent": 34, "third": "Si", "third_percent": 18, "fourth": null, "fourth_percent": 0}, "nominal_atomic_percent": {"In": 17.39, "O": 63.77, "Si": 6.52, "Sn": 12.32}, "method": "One cell of this glass, which learned potentials quenched from the melt and DFT then relaxed. One cell's values scatter about the glass's. Springs kept the hot anions from pairing. So fast a quench leaves more disorder than a real glass has, and the composition may really crystallise or unmix. VASP then calculated the cells in r²SCAN+rVV10 at one k-point, without spin. A cell counts as relaxed if no force is over 0.15 eV/Å. A learned potential proposes how the ions follow a strain or a field, and directions in which it slides are pinned. That can leave one cell's modulus a fifth too high. The moduli are Voigt's averages, an upper bound. Neighbours are counted within 1.32 times the cation's usual distance to its three nearest anions, and their means are over the cations. The mean bond length averages each kind of bond's median. The formation energy is from the elements' crystals and molecules, whose runs had their own cutoff and k-meshes, with no correction. The electrons' responses are plain r²SCAN's. The spectrum is of independent electrons on a finer mesh, with the empty bands raised by HSE06's shift. Tauc's line is fitted where α is 30,000 to 200,000 per cm, and no gap is given where it ends well below the cells' lowest transitions. The index is at 633 nm, from ε∞ in a finite field, with that spectrum's dispersion.", "check_against_measurements": {"summary": "Against measurements on dense films and bulk glasses of oxides and oxynitrides, this method's mean error, and its root-mean-square error in a change, were: density 1% low and 5% (45 cases); Young's modulus 18% low and 21% (29 cases); index 1% high and 3% (34 cases); dielectric constant κ 3% low and 37% (76 cases); Tauc gap 13% low and 23% (31 cases, and 1 with no value). Over amorphous materials of all sorts, they were 1% high and 2% for 50 bond lengths, and 1% high and 13% for 53 coordination numbers. No formation energy or thermal conductivity was compared.", "properties": {"density": {"bar": "met", "least_change_taken_as_resolved": "12%"}, "Young's modulus": {"bar": "missed, with an error in a change of 21% (23% among films), against a bar of 11% and 64% for predicting no change", "least_change_taken_as_resolved": "26%"}, "refractive index": {"bar": "missed, with an error in a change of 4.1% among films, against a bar of 3.5% and 19% for predicting no change", "least_change_taken_as_resolved": "7%"}, "dielectric constant κ": {"bar": "missed, with an error in a change of 37% (45% among films), against a bar of 15% and 90% for predicting no change", "least_change_taken_as_resolved": "57%"}, "mean bond length": {"bar": "missed, with an error in a change of 2.7% among films, against a bar of 2% and 22% for predicting no change", "least_change_taken_as_resolved": "4%"}, "mean coordination number": {"bar": "missed, with an error in a change of 13% (15% among films), against a bar of 10% and 69% for predicting no change", "least_change_taken_as_resolved": "17%"}}}, "atoms_in_the_cell": {"In": 18, "O": 65, "Si": 6, "Sn": 13}, "density_g_per_cm3": 5.998, "youngs_modulus_gpa": 96.675, "mean_coordination": 5.432, "mean_bond_length_angstrom": 2.058, "formation_energy_ev_per_atom": -1.972, "bulk_modulus_gpa": 103.526, "shear_modulus_gpa": 35.956, "failures": [], "structure_from_the_learned_potential": {"cubic_cell_side_angstrom": 11.032, "positions_angstrom": {"In": [[1.755, 6.287, 9.732], [8.04, 3.191, 9.498], [8.36, 8.952, 6.024], [1.537, 9.876, 10.161], [6.938, 9.236, 8.875], [3.523, 4.529, 7.0], [4.531, 4.672, 3.695], [5.431, 8.358, 3.794], [2.43, 9.768, 2.338], [9.528, 0.315, 10.757], [4.667, 9.287, 10.968], [0.529, 4.445, 3.665], [0.114, 0.385, 7.257], [8.112, 8.309, 0.712], [2.398, 1.956, 1.318], [8.177, 4.26, 4.956], [5.51, 5.93, 10.124], [1.799, 2.489, 9.157]], "O": [[5.353, 8.325, 7.707], [9.312, 4.222, 8.047], [3.722, 8.682, 5.232], [5.76, 5.055, 1.005], [0.201, 0.295, 9.429], [7.396, 5.146, 9.668], [3.362, 9.416, 9.335], [4.914, 5.592, 8.146], [7.856, 7.503, 7.786], [1.739, 5.011, 5.85], [9.234, 10.853, 1.813], [0.778, 8.087, 9.4], [1.081, 2.994, 0.05], [1.102, 2.508, 3.017], [8.17, 6.194, 1.641], [10.596, 6.249, 3.201], [0.835, 10.126, 3.61], [10.257, 4.281, 5.314], [2.498, 5.343, 3.334], [10.418, 4.179, 1.768], [4.247, 0.027, 7.41], [6.049, 1.771, 7.471], [3.98, 3.307, 1.95], [0.617, 7.714, 5.361], [10.404, 0.918, 5.18], [10.032, 9.521, 7.088], [4.62, 9.852, 2.545], [10.209, 8.257, 1.602], [5.956, 2.635, 10.112], [5.189, 0.535, 4.606], [5.65, 1.088, 1.938], [6.787, 7.843, 5.24], [8.006, 0.119, 4.179], [10.327, 4.862, 10.41], [9.324, 7.16, 10.469], [6.219, 7.927, 10.611], [4.634, 6.771, 2.737], [2.463, 7.353, 7.249], [8.735, 2.65, 3.807], [7.232, 9.163, 2.465], [6.691, 4.81, 3.432], [8.38, 9.758, 10.274], [1.176, 6.234, 0.733], [1.999, 7.825, 3.155], [7.583, 3.46, 1.327], [8.238, 1.781, 6.182], [1.606, 9.912, 7.283], [4.298, 3.336, 5.331], [1.588, 11.006, 0.88], [9.269, 9.079, 4.082], [10.643, 6.388, 7.674], [2.962, 8.508, 0.772], [2.17, 1.131, 5.786], [4.374, 6.019, 5.487], [8.302, 1.26, 8.765], [1.755, 4.6, 8.516], [0.436, 2.434, 7.607], [3.552, 6.054, 10.799], [9.544, 2.393, 10.85], [5.747, 10.741, 9.952], [3.121, 0.765, 3.015], [3.295, 1.573, 10.361], [7.346, 10.447, 7.136], [3.584, 2.538, 7.866], [7.136, 5.064, 6.425]], "Si": [[7.485, 1.014, 7.391], [8.466, 10.112, 2.996], [7.169, 4.956, 1.855], [8.872, 1.385, 4.735], [10.596, 3.538, 0.295], [4.748, 0.4, 3.072]], "Sn": [[0.114, 4.419, 7.099], [4.146, 1.494, 6.043], [3.552, 9.167, 7.305], [5.684, 2.855, 1.024], [10.223, 6.224, 1.116], [8.98, 6.079, 8.846], [10.977, 8.197, 3.496], [1.142, 0.947, 4.17], [0.516, 8.192, 7.365], [6.028, 6.638, 6.757], [4.816, 1.26, 9.065], [2.524, 6.932, 5.117], [2.916, 6.609, 1.669]]}}, "structure_relaxed_by_dft": {"cubic_cell_side_angstrom": 11.008, "positions_angstrom": {"In": [[1.761, 6.287, 9.687], [8.028, 3.183, 9.487], [8.344, 8.922, 6.017], [1.554, 9.865, 10.151], [6.935, 9.23, 8.86], [3.503, 4.509, 7.002], [4.516, 4.658, 3.69], [5.419, 8.346, 3.779], [2.416, 9.738, 2.342], [9.556, 0.31, 10.744], [4.669, 9.265, 10.975], [0.517, 4.432, 3.649], [0.112, 0.387, 7.23], [8.104, 8.306, 0.709], [2.384, 1.948, 1.31], [8.165, 4.25, 4.951], [5.5, 5.925, 10.099], [1.766, 2.438, 9.133]], "O": [[5.349, 8.298, 7.707], [9.288, 4.207, 8.021], [3.707, 8.662, 5.226], [5.738, 5.05, 1.005], [0.25, 0.345, 9.403], [7.374, 5.138, 9.65], [3.374, 9.382, 9.333], [4.9, 5.572, 8.129], [7.854, 7.495, 7.768], [1.739, 5.002, 5.835], [9.223, 10.829, 1.807], [0.77, 8.09, 9.394], [1.085, 2.996, 0.042], [1.076, 2.492, 2.991], [8.153, 6.186, 1.643], [10.551, 6.239, 3.211], [0.831, 10.097, 3.625], [10.237, 4.277, 5.302], [2.487, 5.306, 3.309], [10.397, 4.183, 1.762], [4.245, 0.015, 7.402], [6.025, 1.776, 7.447], [3.962, 3.293, 1.944], [0.611, 7.699, 5.366], [10.378, 0.922, 5.156], [10.012, 9.522, 7.072], [4.611, 9.83, 2.507], [10.208, 8.249, 1.595], [5.936, 2.626, 10.084], [5.17, 0.505, 4.601], [5.657, 1.093, 1.935], [6.763, 7.829, 5.226], [7.975, 0.138, 4.157], [10.295, 4.849, 10.373], [9.303, 7.147, 10.446], [6.217, 7.917, 10.594], [4.617, 6.757, 2.729], [2.458, 7.326, 7.262], [8.734, 2.668, 3.768], [7.208, 9.145, 2.464], [6.674, 4.791, 3.434], [8.395, 9.749, 10.242], [1.167, 6.208, 0.714], [1.994, 7.794, 3.157], [7.566, 3.45, 1.315], [8.208, 1.801, 6.144], [1.612, 9.895, 7.274], [4.29, 3.321, 5.32], [1.528, 10.982, 0.905], [9.245, 9.066, 4.081], [10.63, 6.379, 7.668], [2.942, 8.485, 0.771], [2.174, 1.122, 5.772], [4.367, 6.003, 5.474], [8.291, 1.26, 8.729], [1.742, 4.572, 8.51], [0.432, 2.429, 7.553], [3.543, 6.04, 10.767], [9.527, 2.379, 10.829], [5.747, 10.718, 9.945], [3.115, 0.762, 3.0], [3.273, 1.51, 10.348], [7.326, 10.431, 7.101], [3.556, 2.519, 7.864], [7.141, 5.066, 6.424]], "Si": [[7.467, 1.026, 7.356], [8.443, 10.095, 2.992], [7.15, 4.947, 1.855], [8.852, 1.4, 4.702], [10.574, 3.535, 0.289], [4.744, 0.399, 3.058]], "Sn": [[0.111, 4.412, 7.087], [4.146, 1.486, 6.042], [3.552, 9.137, 7.303], [5.666, 2.854, 1.015], [10.199, 6.218, 1.112], [8.96, 6.065, 8.826], [10.951, 8.18, 3.497], [1.141, 0.948, 4.159], [0.51, 8.186, 7.361], [6.01, 6.622, 6.74], [4.803, 1.243, 9.051], [2.517, 6.916, 5.117], [2.901, 6.58, 1.66]]}}, "run_times": ["melt and quench on the learned potential PET-MAD-S 1.6 (with VASP's single points, to correct its pressure), 6 runs (97 to 102 atoms): 3,746 to 4,888 s each on 16 vCPUs (AMD EPYC).", "r²SCAN+rVV10 relaxation in VASP, 6 runs (97 to 102 atoms): 506 to 3,936 s each on 16 vCPUs (AMD EPYC).", "r²SCAN response to a field in VASP, 4 runs (97 to 102 atoms): 2,059 to 3,395 s each on 16 vCPUs (AMD EPYC).", "r²SCAN+rVV10 force constants in VASP, 4 runs (97 to 102 atoms): 922 to 1,826 s each on 16 vCPUs (AMD EPYC).", "r²SCAN+rVV10 elastic constants in VASP, 6 runs (97 to 102 atoms): 1,228 to 2,354 s each on 16 vCPUs (AMD EPYC, Intel Xeon).", "HSE06 levels in VASP, 4 runs (97 to 102 atoms): 340 to 493 s each on 16 vCPUs (AMD EPYC).", "r²SCAN optical spectrum in VASP, 4 runs (97 to 102 atoms): 2,011 to 2,615 s each on 16 vCPUs (AMD EPYC)."]}